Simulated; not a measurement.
{"step": "CHNH2* → CHNH* + H*", "face": "ScSi(010)", "about": "Part of a network of reactions for the thermal atomic layer deposition of ScSi on itself. The slab was cut from the crystal at rev-vdW-DF2's lattice (a = 3.975, b = 9.870, c = 3.658 Å), and is 7.6 Å thick, with its lowest 50% of atoms held and Sc and Si outermost. In rev-vdW-DF2 it had the lowest surface energy of 26 endings of 9 low-index faces that aren't polar, each in its smallest cell, at chemical potentials midway between those of the film's equilibria with its two neighbouring solids. In rev-vdW-DF2's tests of this slab with Cl, CO and an adatom, a finer k-mesh than the energies' moved an energy of adsorption by up to 0.01 eV (0.6%), a wider cell (where the site was the same) by 0.007 eV (0.3%), and more held layers by 0.02 eV (1.1%), where the percentages are of those energies' mean size. Its low work function can bring the program's warning of density in the vacuum, but 7.5 Å more vacuum moved the energies of HN(CH₃)₂, CH₃ and Br by at most 0.001 eV (0.1% of their binding).", "method": "Plane-wave PAW DFT in our DFT code. rev-vdW-DF2 made the structures and vibrations, from starts that learned potentials proposed, and r²SCAN+rVV10, optB88-vdW and RPBE are single points on those structures. optB88-vdW is close kin to rev-vdW-DF2, so their agreement shows little, and RPBE has no dispersion, so it binds large fragments too weakly. A star marks what is adsorbed. Each fragment is alone in its cell on a clean face, where a film that grows is crowded and rough. Energies are electronic, with no zero-point energy unless they say so. The slab is Sc32Si32, with its lowest 32 atoms held, in a cell of 1.16 nm² by 25 Å, with a dipole correction. Its k-mesh is 2×2 shifted for structures and 3×3 for energies, which are extrapolated from a Gaussian smearing of 0.2 eV. Each energy had a search for lower electronic states. rev-vdW-DF2's also tested for a magnet, and the other methods have spin only where it found one. Wavenumbers are with the slab held still, so by the reduced mass the stretch of a bond to one of its atoms is too low, by up to about half where that atom is much the lighter. Reactants and products are each at their lowest found, and apart, from runs that aren't among those timed here. Atoms count as bonded within 1.22 times the sum of their covalent radii plus 0.1 Å, and hollows of different stacking aren't told apart.", "search": "The learned potential PET-MAD began 18 scans and 40 guesses with the bonds half made, and refined the lowest, which it also tried at 24 other places. Another learned potential climbed from 32 copies of the lowest tops. DFT tried 4 of the lowest paths, and a lower one may exist. Moves between sites and conformers are taken to be faster than the step. One calculator jumped between all these structures, which is the likely cause of any warning on its trajectory's energy.", "known_errors": ["Against 15 barriers of small molecules on Ru, Rh, Ir and NiAl, derived from measurements (three are those of functionals that match molecular beams, one of them RPBE), the mean absolute error was 0.41 eV (46% of the mean size) in rev-vdW-DF2, 0.50 (55%) in r²SCAN+rVV10, 0.35 (39%) in optB88-vdW and 0.16 (18%) in RPBE. On average rev-vdW-DF2 put the 7 from the gas 0.56 eV (77%) too low, the 5 splittings on the surface 0.29 eV (31%) too low and the 3 recombinations 0.28 eV (22%) too high. In rev-vdW-DF2, 29 differences between them of over 0.2 eV (0.87 on average) were 58% off, and 86% had the right sign. So rev-vdW-DF2 missed our pass mark (0.2 eV and 25%, with differences under 50% off and 85% right in sign). RPBE met it. Trends between faces are barely tested. No measured case had a halogen, a precursor or a large ligand, or was on Mo or a silicide.", "A random 162 steps were searched again on PET-MAD alone, about three times as hard and from another seed. In rev-vdW-DF2 its top was over 0.1 eV lower (about 14% of a typical barrier) in 24, and that much higher in 11. Only 10 of the lower ones were converged saddles that lead to the products, and those were at most 0.5 eV lower.", "As a test of the program alone, VASP made r²SCAN+rVV10 single points on the same structures for 1099 steps of smaller fragments without spin. Its barriers differed from our DFT code's by a mean 0.004 eV (0.6% of their mean size), and by at most 0.03."], "outcome": "The top is a saddle that was converged on DFT's forces, with a negative curvature along its mode. DFT relaxations from its two sides gave the structures before and after it. Those could stop at 0.05 eV/Å, so either may be a shelf and no true minimum.", "top_above_the_reactants_eV": {"rev-vdW-DF2": 0.81, "r²SCAN+rVV10": 0.89, "optB88-vdW": 0.83, "RPBE": 0.84, "range": "0.08 eV, 9% of their mean size (0.08 eV without RPBE)"}, "reaction_energy_eV": {"rev-vdW-DF2": -0.76, "r²SCAN+rVV10": -0.8, "optB88-vdW": -0.81, "RPBE": -0.63, "range": "0.18 eV, 24% of their mean size (0.05 eV without RPBE)", "signs": "agree"}, "rates": {"about": "By transition-state theory, at kT/h over the highest in free energy of the top and the two sides, with no tunnelling, diffusion or count of equivalent paths. Where two fragments meet, a constant is per site, and is to be multiplied by both coverages. The adsorbate's atoms vibrate harmonically on a rigid slab, with imaginary modes and those under 50 cm⁻¹ raised to that, which understates the entropy of what is loosely bound.", "°C": [200, 300, 400], "forward": {"rev-vdW-DF2_zero_point_change_to_the_top_eV": -0.25, "rev-vdW-DF2_prefactor_over_the_top_at_300_°C_per_s": "2.0e+13", "log10_rate_constant_per_s": {"rev-vdW-DF2": [7.3, 8.4, 9.2], "r²SCAN+rVV10": [6.4, 7.7, 8.6], "optB88-vdW": [7.0, 8.2, 9.0], "RPBE": [6.9, 8.1, 9.0], "range": [0.9, 0.7, 0.6], "range_without_RPBE": [0.9, 0.7, 0.6]}}, "backward": {"rev-vdW-DF2_zero_point_change_to_the_top_eV": -0.05, "rev-vdW-DF2_prefactor_over_the_top_at_300_°C_per_s": "3.3e+13", "log10_rate_constant_per_s": {"rev-vdW-DF2": [-2.7, 0.2, 2.2], "r²SCAN+rVV10": [-4.1, -0.9, 1.3], "optB88-vdW": [-3.6, -0.5, 1.6], "RPBE": [-1.7, 1.1, 3.0], "range": [2.4, 2.0, 1.7], "range_without_RPBE": [1.4, 1.1, 0.9]}}}, "in_rev-vdW-DF2": {"apart": {"CHNH2*": "C to 2 Sc and 1 Si; N to 1 Sc", "CHNH*": "C to 2 Sc and 1 Si; N to 2 Sc", "H*": "H to 2 Sc"}, "along_the_path": {"before": {"eV_against_the_top_on_the_structures_mesh": -0.73, "parting_N3–H5_Å": 1.02, "bonded": "C to 2 Sc; N to 1 Sc"}, "top": {"eV_against_the_top_on_the_structures_mesh": 0.0, "parting_N3–H5_Å": 1.35, "bonded": "C to 2 Sc; N to 1 Sc; H to 1 Sc"}, "after": {"eV_against_the_top_on_the_structures_mesh": -0.92, "parting_N3–H5_Å": 2.58, "bonded": "C to 2 Sc; N to 1 Sc; H to 2 Sc and 1 Si"}}, "at_the_top": {"bonds_to_the_slab_Å": {"C1–Sc(s)": [2.19, 2.41], "N3–Sc(s)": [2.17], "H5–Sc(s)": [2.24]}, "own_bonds_Å": {"C1–H2": 1.12, "C1–N3": 1.37, "N3–H4": 1.02, "N3–H5": 1.35}, "bader_charge_e": -1.09, "bader_charges_e": {"C1": -0.17, "H2": -0.03, "N3": -1.17, "H4": 0.36, "H5": -0.08}, "work_function_eV": {"clean": 2.93, "with_it": 2.94}, "d_band_centre_of_the_bonded_atoms_when_clean_eV": 1.38, "largest_move_of_a_slab_atom_Å": 0.29, "wavenumbers_cm-1": "1145i 115 154 196 271 367 417 572 879 962 1085 1222 1259 2773 3382", "structure_Å": "C1 0.00 0.00 1.72; H2 0.45 0.75 2.42; N3 -1.16 -0.60 2.11; H4 -1.50 -0.50 3.07; H5 -2.15 -0.09 1.35; Sc(s) -0.96 -1.61 0.21; Sc(s) 1.29 0.78 0.13"}}, "run_times": ["a search for a fragment's poses with the learned potential PET-MAD (69 atoms): 173 s on 16 vCPUs (AMD EPYC).", "a search for a step's saddles with the learned potential PET-MAD (69 atoms): 634 s on 16 vCPUs (Intel Xeon).", "rev-vdW-DF2 search for a saddle and its ends in our DFT code, with the learned potential PET-MAD choosing the steps, 2 runs (69 atoms): 316 to 832 s each on 16 vCPUs (AMD EPYC).", "rev-vdW-DF2 relaxation of a slab in our DFT code (64 atoms): 66 s on 16 vCPUs (Intel Xeon).", "rev-vdW-DF2 single point on a slab in our DFT code, with a search for lower electronic states, 3 runs (64 to 69 atoms): 26 to 455 s each on 16 vCPUs (AMD EPYC, Intel Xeon).", "r²SCAN+rVV10 single point on a slab in our DFT code, with a search for lower electronic states, 2 runs (64 to 69 atoms): 99 to 140 s each on 16 vCPUs (AMD EPYC).", "optB88-vdW single point on a slab in our DFT code, with a search for lower electronic states, 2 runs (64 to 69 atoms): 34 to 62 s each on 16 vCPUs (AMD EPYC).", "RPBE single point on a slab in our DFT code, with a search for lower electronic states, 2 runs (64 to 69 atoms): 34 to 48 s each on 16 vCPUs (AMD EPYC, Intel Xeon).", "searches for saddles and their ends with a learned potential, and not DFT (69 atoms): 15 s on one shared H100.", "rev-vdW-DF2 force constants of an adsorbate by finite differences in our DFT code (69 atoms): 413 s on 16 vCPUs (AMD EPYC)."]}